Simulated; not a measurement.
{"formula": "KNa2PbF8", "space_group": "P2/m", "property": "electric field gradients and quadrupole couplings", "method": {"name": "r²SCAN", "program": "dft", "known_error": "In our tests on 74 crystals, none a known magnet or with a U, 83 quadrupole couplings lay typically 10% from the measured ones, but small ones can be far off, and in four salts with nearly degenerate d orbitals Fe's Mössbauer splittings were mostly 1.6 to 3 times too large."}, "notes": ["The gradients are for atoms at rest. Vzz is the tensor's principal value of largest size. A coupling is the size of eQVzz/h, for the isotope's tabulated quadrupole moment Q (Stone, IAEA, INDC(NDS)-0833, 2021). A site's number counts its element's sites in the structure's order.", "Spin–orbit coupling is left out, which can move the gradients at and beside Pb. In our tests it moved some heavy elements' by next to nothing, and Bi's in Bi₂Se₃ by over half.", "We haven't compared a gradient at Pb with measurement, so the known error doesn't cover it.", "The gradients are those of the magnetic state, whose order, uneven filling of the orbitals or slight distortion can give a site a gradient or an asymmetry that the structure's symmetry forbids. Where it makes a site's atoms differ, the largest is given. An NQR line leaves out the hyperfine field of that order, which would split it.", "The remaining notes are on the crystal's structure and ground state.", "Where the moments lie on non-metals, the gap in r²SCAN can be far narrower than a hybrid functional's.", "r²SCAN can choose the wrong magnetic order, or give one to a crystal that really has none."], "structure": {"cell": {"a": 5.077, "b": 7.682, "c": 4.971, "beta": 90.89}, "sites": [["K", "1a", 0, 0, 0], ["Na", "2l", 0.5, 0.2737, 0.5], ["Pb", "1b", 0, 0.5, 0], ["F", "2m", 0.3126, 0, 0.4472], ["F", "2n", 0.2521, 0.5, 0.3335], ["F", "4o", 0.2236, 0.2981, 0.8458]], "relaxed_in": "r²SCAN", "starting_structure": "a calculated one from the Alexandria database"}, "values": {"sites": {"K": {"Vzz_1e21_V_per_m2": -2.07, "asymmetry": 0.19, "isotope": "39K", "quadrupole_coupling_size_MHz": 3.01, "highest_NQR_line_MHz": 1.52}, "Na": {"Vzz_1e21_V_per_m2": 1.18, "asymmetry": 0.08, "Vzz_axis": "at 79° to its shortest bond (to F)", "isotope": "23Na", "quadrupole_coupling_size_MHz": 2.97, "highest_NQR_line_MHz": 1.49}, "Pb": {"Vzz_1e21_V_per_m2": 9.69, "asymmetry": 0.67}, "F1": {"Vzz_1e21_V_per_m2": 25.6, "asymmetry": 0.06}, "F2": {"Vzz_1e21_V_per_m2": 13.0, "asymmetry": 0.15}, "F3": {"Vzz_1e21_V_per_m2": 13.3, "asymmetry": 0.07}}}, "ground_state": {"method": "r²SCAN", "program": "dft", "energy_above_hull_meV_per_atom": 22, "magnetic_order": "antiferromagnetic"}, "run_times": {"this_property": ["r²SCAN single point with electric field gradients (24 atoms, 96 k-points, spin-polarised): 28 s on 16 vCPUs (Intel Xeon)."]}}